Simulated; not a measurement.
{"subject": "A step of wet etching: the Si–O bond of Si(CH=CH₂)(CH₃)₂–OSiH₃, attacked in water by F⁻, with 3 further water molecules", "context": "The cluster is a free molecule that stands for one site of a silylated oxide or low-k film, with no lattice to hold it. The etchant is met in ammonium fluoride and buffered HF. Clusters and etchants are crossed systematically, so this needn't be a workable etch, and one step's rate isn't a film's etch rate.", "cluster_smiles": "C=C[Si:1](C)(C)[O:2][SiH3]", "etchant_smiles": "[F-:3]", "numbered_atoms": "1 is the centre, 2 leaves it, and 3 or an atom like it attacks. Protons on N, O, S and halogens are free to move, so the names are of the starting forms.", "total_charge": -1, "method": {"search": "A learned potential (OrbMol-v2), with a correction for the solvent that we fitted to DFT, searched at random for the complexes, intermediates and saddles, with protons passing directly or by way of the other molecules. It kept only paths on which the named etchant breaks the named bond, though a water may bind the centre too, and which leave the cluster's other bonds whole. So an attack by another of the molecules, on another bond or on a capping group may be faster. Most of that search ran on a quicker network that we taught to copy the potential, which then refined the lowest. All structures are closed shells, so no path by way of radicals, or of the solid's own electrons and holes, was searched.", "structures_and_vibrations": "B3LYP-D4 in PySCF, in a C-PCM continuum of water with SMD's radii (but at least 2 Å for metals), then converged the lowest candidates, followed each saddle downhill to both its ends by relaxations in short steps, and gave the vibrations, by differences of its forces. Its basis is def2-SVP on H to F, and def2-TZVP on heavier atoms without the main groups' f functions, with diffuse functions on N, chalcogens and halogens. Every structure, vibration and energy here is from DFT or beyond. ", "energies": "Final energies are single points by PySCF, in the def2-TZVPD basis with density fitting, in SMD's continuum of water at 25 °C, with SMD18's radii for Br and I and at least 2 Å for each metal. Elements past Kr have def2's scalar-relativistic core potentials, and there is no other relativity, no spin–orbit coupling and no counterpoise correction. The second continuum is C-PCM, with 1.2 times the van der Waals radii (1.32 Å for H, and at least 2.4 Å for metals) and no surface tensions. The values in a vacuum are on the same structures. There most ions with two or more negative charges don't bind their last electrons, which only the basis holds in. CCSD(T) is a composite estimate of its basis limit in a vacuum, with ωB97M-V's solvation energy added: Hartree–Fock in quadruple zeta, MP2's correlation extrapolated from triple and quadruple zeta (both by PySCF), and Psi4's DLPNO-CCSD(T) less its local MP2 in triple zeta, with its normal cut-offs, but for a tight one on pairs and looser ones on triples. The bases are jun-cc-pV(n+d)Z for H, B to F and Al to Cl, cc-pwCVnZ for the d block, and aug-cc-pwCVnZ less its highest diffuse shell for the heavier p block, with core potentials from Cu on. The d block's outer cores and the heavier p block's d shells are correlated, and other cores are frozen. On 14 small reactions of ours, the local approximation was 0.014 eV (0.6% of their mean size) from canonical CCSD(T) on average, and at most 0.04 eV (3%), and bound every complex a little too weakly.", "charges_and_bond_orders": "Charges, Wiberg's bond orders (both in intrinsic atomic orbitals) and frontier levels are ωB97M-V's in SMD. Atoms are numbered by their lines in that point's own structure, and angles are in degrees.", "free_energies": "A free energy adds to each method's energy the zero-point and thermal terms of a rigid rotor and harmonic oscillator, with Grimme's free-rotor entropy for soft modes, at 1 mol/L. Each state is the lowest arrangement that was found for it, with no symmetry number or entropy of conformers, so values are for one bond. Changes of conformer and of hydrogen bonds, the moves of protons away from an intermediate's centre or within the reactants' and products' complexes, and a metal's uptake of water are all taken to be fast.", "barriers_and_rates": "The barrier is the largest rise in free energy along the path, from the separate reactants, their complex, or any intermediate that is reached before that rise's top. B3LYP-D4, with estimated thermal terms, judges which minima off the path are so reached. But where such a minimum seemed deep enough to raise the barrier, and its way in lay within about 30 kJ/mol of that top, ωB97M-V at 25 °C settles it for all methods. Every method's barrier is along the path that is lowest by ωB97M-V, which needn't be its own lowest. Rates are Eyring's, with no tunnelling or recrossing. The continuum is that of pure water at 25 °C at every temperature, which is a rough stand-in for a hot or concentrated bath, and its own entropy is counted in the energy. Bringing molecules together costs a gas's entropy here, so a barrier from the separate reactants probably grows too fast with temperature, by roughly 15 kJ/mol in 100 K, and these rates give no reliable activation energy."}, "known_errors": "These calculations missed their check against measurements, in every method. On 31 measured rates of molecules in water, ωB97M-V's barriers are 13 kJ/mol (17%) off on average, which is over a hundredfold in rate. It orders 49 of 53 clearly different pairs of molecules' rates rightly, but its differences are about as far off as the measured ones are large. Against 19 etch rates of Si, Ge and their compounds, each taken as one site's barrier, it's 27 kJ/mol (30%) off, and orders only 16 of 21 clear pairs rightly, so it doesn't predict selectivities. Its 22 activation energies are 30 kJ/mol (51%) too low on average. No molecule tested an oxidation, fluoride's attack on Si, or any bond of Si or Ge but Si–O, and nothing tested HfO₂, ZrO₂, a low-k film or any III–V compound but AlN. For Si–O bonds, ωB97M-V's barriers are 13 kJ/mol (19%) too high on average for four methylsiloxanes with H₃O⁺ and OH⁻, but 30 (30%) too low against six etch rates of silica. In our own tests, three new searches in place of the one, with an earlier and less thorough way of following them up, moved 102 barriers by 4 kJ/mol (6%) on average, 13 of them by over 10, and by at most 26. Converging and vibrating the structures again in a triple-zeta basis on every atom moved 21 smaller cases' barriers by 1.2 kJ/mol (1.4%) on average, and by at most 4. The forces leave out the grid's response. Adding it, on a finer grid, moved 34 structures' free energies by 0.3 kJ/mol on average (0.4% of a typical barrier), and by at most 3.", "separate_reactants": {"about": "The zero of every level is the cluster alone at 1 mol/L, and the etchant together with its waters at 1 mol/L, each in the continuum.", "cluster": {"centre": "Si3", "centre's_charge": 1.57, "centre's_neighbours": [{"atoms": "Si3–O6", "group": "O(Si), which leaves", "length_ang": 1.665, "bond_order": 0.71, "charge": -1.01, "hydrogen_bonds_accepted": 0}, {"atoms": "Si3–C2", "group": "CH(C)", "length_ang": 1.863, "bond_order": 0.8, "charge": -0.58, "angle_from_the_leaving_atom": 108}, {"atoms": "Si3–C4", "group": "CH₃", "length_ang": 1.864, "bond_order": 0.83, "charge": -0.91, "angle_from_the_leaving_atom": 109}, {"atoms": "Si3–C5", "group": "CH₃", "length_ang": 1.861, "bond_order": 0.84, "charge": -0.91, "angle_from_the_leaving_atom": 108}], "highest_filled_eV": -9.855, "lowest_empty_eV": 1.034, "imaginary_modes_counted_as_real_per_cm": ["19i"]}, "etchant_with_its_waters": {"molecules": "F⁻ + 3 H₂O", "highest_filled_eV": -11.043, "imaginary_modes_counted_as_real_per_cm": ["44i"]}}, "mechanism": "associative: the centre takes a new group, and the bond breaks afterwards", "lowest_path_found": [{"point": "the reactants' complex", "molecules": "Si₂C₄H₁₂O + F⁻ + 3 H₂O", "free_energy_at_25_C_kJ_per_mol": {"ωB97M-V": 35.1, "PBE0-D3(BJ)": 33.9, "r²SCAN-D4": 32.1, "LC-ωPBE-D3(BJ)": 36.9, "ωB97M-V in C-PCM": 43.3}, "energy_without_thermal_terms_by_ωB97M-V_kJ_per_mol": -30.3, "centre": "Si3", "centre's_charge": 1.56, "centre's_neighbours": [{"atoms": "Si3–O6", "group": "O(Si), which leaves", "length_ang": 1.675, "bond_order": 0.7, "charge": -0.99, "hydrogen_bonds_accepted": 1}, {"atoms": "Si3–C2", "group": "CH(C)", "length_ang": 1.863, "bond_order": 0.8, "charge": -0.58, "angle_from_the_leaving_atom": 107}, {"atoms": "Si3–C4", "group": "CH₃", "length_ang": 1.858, "bond_order": 0.84, "charge": -0.9, "angle_from_the_leaving_atom": 108}, {"atoms": "Si3–C5", "group": "CH₃", "length_ang": 1.863, "bond_order": 0.84, "charge": -0.91, "angle_from_the_leaving_atom": 109}]}, {"point": "saddle 1", "what": "Between the two ends of its descents, Si3–F8 forms.", "unstable_mode_per_cm": "110i", "that_mode_mostly_changes": ["Si3–F8"], "free_energy_at_25_C_kJ_per_mol": {"ωB97M-V": 82.8, "PBE0-D3(BJ)": 93.4, "r²SCAN-D4": 84.7, "LC-ωPBE-D3(BJ)": 93.2, "ωB97M-V in C-PCM": 83.6}, "energy_without_thermal_terms_by_ωB97M-V_kJ_per_mol": 9.0, "centre": "Si3", "centre's_charge": 1.51, "centre's_neighbours": [{"atoms": "Si3–O6", "group": "O(Si), which leaves", "length_ang": 1.747, "bond_order": 0.57, "charge": -1.01, "hydrogen_bonds_accepted": 1}, {"atoms": "Si3–C2", "group": "CH(C)", "length_ang": 1.879, "bond_order": 0.82, "charge": -0.54, "angle_from_the_leaving_atom": 98}, {"atoms": "Si3–C4", "group": "CH₃", "length_ang": 1.873, "bond_order": 0.84, "charge": -0.89, "angle_from_the_leaving_atom": 101}, {"atoms": "Si3–C5", "group": "CH₃", "length_ang": 1.876, "bond_order": 0.84, "charge": -0.87, "angle_from_the_leaving_atom": 98}, {"atoms": "Si3–F8", "group": "F", "length_ang": 2.362, "bond_order": 0.15, "charge": -0.75, "hydrogen_bonds_accepted": 1, "angle_from_the_leaving_atom": 173}]}, {"point": "intermediate 1", "what": "an adduct", "molecules": "Si₂C₄H₁₂OF⁻ + 3 H₂O", "free_energy_at_25_C_kJ_per_mol": {"ωB97M-V": 68.2, "PBE0-D3(BJ)": 79.7, "r²SCAN-D4": 70.5, "LC-ωPBE-D3(BJ)": 80.2, "ωB97M-V in C-PCM": 67.0}, "energy_without_thermal_terms_by_ωB97M-V_kJ_per_mol": -4.3, "centre": "Si3", "centre's_charge": 1.52, "centre's_neighbours": [{"atoms": "Si3–O6", "group": "O(Si), which leaves", "length_ang": 1.834, "bond_order": 0.47, "charge": -1.01, "hydrogen_bonds_accepted": 1}, {"atoms": "Si3–C2", "group": "CH(C)", "length_ang": 1.895, "bond_order": 0.8, "charge": -0.54, "angle_from_the_leaving_atom": 92}, {"atoms": "Si3–C4", "group": "CH₃", "length_ang": 1.887, "bond_order": 0.82, "charge": -0.88, "angle_from_the_leaving_atom": 94}, {"atoms": "Si3–C5", "group": "CH₃", "length_ang": 1.89, "bond_order": 0.82, "charge": -0.88, "angle_from_the_leaving_atom": 91}, {"atoms": "Si3–F8", "group": "F", "length_ang": 1.921, "bond_order": 0.33, "charge": -0.68, "hydrogen_bonds_accepted": 1, "angle_from_the_leaving_atom": 175}]}, {"point": "saddle 2", "what": "Between the two ends of its descents, Si3–O6 breaks.", "unstable_mode_per_cm": "104i", "that_mode_mostly_changes": ["Si3–O6"], "free_energy_at_25_C_kJ_per_mol": {"ωB97M-V": 73.6, "PBE0-D3(BJ)": 80.1, "r²SCAN-D4": 71.2, "LC-ωPBE-D3(BJ)": 84.1, "ωB97M-V in C-PCM": 73.0}, "energy_without_thermal_terms_by_ωB97M-V_kJ_per_mol": 4.8, "centre": "Si3", "centre's_charge": 1.57, "centre's_neighbours": [{"atoms": "Si3–O6", "group": "O(Si), which leaves", "length_ang": 2.328, "bond_order": 0.2, "charge": -1.02, "hydrogen_bonds_accepted": 2}, {"atoms": "Si3–C2", "group": "CH(C)", "length_ang": 1.871, "bond_order": 0.8, "charge": -0.54, "angle_from_the_leaving_atom": 80}, {"atoms": "Si3–C4", "group": "CH₃", "length_ang": 1.87, "bond_order": 0.85, "charge": -0.89, "angle_from_the_leaving_atom": 86}, {"atoms": "Si3–C5", "group": "CH₃", "length_ang": 1.872, "bond_order": 0.84, "charge": -0.89, "angle_from_the_leaving_atom": 86}, {"atoms": "Si3–F8", "group": "F", "length_ang": 1.723, "bond_order": 0.5, "charge": -0.66, "hydrogen_bonds_accepted": 0, "angle_from_the_leaving_atom": 176}], "other_imaginary_modes_counted_as_real_per_cm": ["6i"]}, {"point": "the products' complex", "molecules": "SiC₄H₉F + SiH₃O⁻ + 3 H₂O", "free_energy_at_25_C_kJ_per_mol": {"ωB97M-V": 55.5, "PBE0-D3(BJ)": 55.9, "r²SCAN-D4": 48.8, "LC-ωPBE-D3(BJ)": 63.7, "ωB97M-V in C-PCM": 62.1}, "energy_without_thermal_terms_by_ωB97M-V_kJ_per_mol": -4.0, "centre": "Si3", "centre's_charge": 1.62, "centre's_neighbours": [{"atoms": "Si3–O6", "group": "O(Si), which leaves", "length_ang": 4.805, "bond_order": 0, "charge": -1.04, "hydrogen_bonds_accepted": 3}, {"atoms": "Si3–C2", "group": "CH(C)", "length_ang": 1.853, "bond_order": 0.83, "charge": -0.59}, {"atoms": "Si3–C4", "group": "CH₃", "length_ang": 1.853, "bond_order": 0.85, "charge": -0.91}, {"atoms": "Si3–C5", "group": "CH₃", "length_ang": 1.852, "bond_order": 0.85, "charge": -0.92}, {"atoms": "Si3–F8", "group": "F", "length_ang": 1.666, "bond_order": 0.58, "charge": -0.57, "hydrogen_bonds_accepted": 2}]}], "barrier": {"at_25_C_kJ_per_mol": {"ωB97M-V": 82.8, "PBE0-D3(BJ)": 93.4, "r²SCAN-D4": 84.7, "LC-ωPBE-D3(BJ)": 93.2, "ωB97M-V in C-PCM": 83.6}, "range_over_the_methods_kJ_per_mol": 10.6, "that_range_as_percent_of_ωB97M-V's_barrier": 13, "by_ωB97M-V_it_runs": "from the separate reactants to saddle 1", "its_parts_by_ωB97M-V_kJ_per_mol": {"energy_in_a_vacuum": -31.2, "the_continuum": 40.2, "zero_point_energy": 12.6, "thermal_enthalpy": -3.6, "minus_T_times_entropy": 64.9}, "the_same_rise_by_the_structures'_B3LYP-D4_kJ_per_mol": 96.4}, "rates": [{"celsius": 25, "barrier_by_ωB97M-V_kJ_per_mol": 82.8, "log10_of_the_rate_per_second_with_1_mol_per_L_of_etchant": {"ωB97M-V": -1.7, "PBE0-D3(BJ)": -3.6, "r²SCAN-D4": -2.0, "LC-ωPBE-D3(BJ)": -3.5, "ωB97M-V in C-PCM": -1.9}, "log10_of_the_dilute_rate_constant_from_the_separate_reactants_by_ωB97M-V_L_per_mol_s": -1.7}, {"celsius": 80, "barrier_by_ωB97M-V_kJ_per_mol": 94.2, "log10_of_the_rate_per_second_with_1_mol_per_L_of_etchant": {"ωB97M-V": -1.1, "PBE0-D3(BJ)": -2.6, "r²SCAN-D4": -1.3, "LC-ωPBE-D3(BJ)": -2.6, "ωB97M-V in C-PCM": -1.2}}], "net_reaction": {"about": "That bond's reaction with the neutral reagent, between separate molecules in the continuum with no explicit water, each at 1 mol/L but for water, which is pure. Against eight measured equilibria, ωB97M-V's net reactions are 28 kJ/mol (109%) too favourable for the four in which HF replaces a borate's OH, and 6 (47%) off on average for the rest. Against the NBS tables (Wagman et al., J. Phys. Chem. Ref. Data 11, Suppl. 2, 1982), ωB97M-V in SMD hydrates a lone HF 14 kJ/mol (43%) too weakly, and a water 4 kJ/mol (16%) too strongly, which by itself makes the side with HF too high.", "smiles": "C=C[Si](C)(C)O[SiH3] + F >> C=C[Si](C)(C)F + O[SiH3]", "free_energy_at_25_C_kJ_per_mol": {"ωB97M-V": -35.5, "PBE0-D3(BJ)": -32.3, "r²SCAN-D4": -36.8, "LC-ωPBE-D3(BJ)": -31.6, "CCSD(T)": -32.7, "ωB97M-V in C-PCM": -31.7}, "energy_without_thermal_terms_by_ωB97M-V_kJ_per_mol": -29.9}, "starts_in_the_search": 9606, "series": ["Si(CH₃)₂R–OSiH₃, in which what changes is the group R on the centre", "Si(CH=CH₂)(CH₃)₂–OSiH₃ with each etchant"], "structures_ang": {"the separate cluster": ["C 1.241 -2.207 -0.353", "C 0.340 -1.697 0.502", "Si -0.519 -0.058 0.290", "C -0.169 1.046 1.750", "C -2.348 -0.296 0.045", "O 0.083 0.654 -1.090", "Si 1.341 1.527 -1.674", "H 1.537 -1.676 -1.266", "H 1.724 -3.177 -0.188", "H 0.091 -2.290 1.395", "H -0.682 2.016 1.641", "H -0.524 0.575 2.683", "H 0.912 1.236 1.856", "H -2.858 0.675 -0.070", "H -2.552 -0.905 -0.850", "H -2.788 -0.811 0.916", "H 1.604 1.104 -3.071", "H 1.006 2.973 -1.659", "H 2.562 1.310 -0.857"], "the reactants' complex": ["C -2.004 -0.592 1.651", "C -1.544 -1.259 0.579", "Si -0.752 -0.461 -0.907", "C 1.027 -0.970 -1.072", "C -1.729 -0.849 -2.444", "O -0.782 1.193 -0.644", "Si -1.752 2.475 -1.015", "F 2.733 0.255 2.160", "O 1.088 -1.670 2.725", "O 1.135 2.145 1.336", "O 4.432 -0.183 0.264", "H -1.927 0.499 1.727", "H -2.477 -1.101 2.499", "H -1.654 -2.354 0.571", "H 1.102 -2.066 -1.171", "H 1.604 -0.665 -0.186", "H 1.484 -0.511 -1.964", "H -2.771 -0.499 -2.359", "H -1.274 -0.379 -3.330", "H -1.753 -1.939 -2.611", "H -1.677 2.770 -2.467", "H -3.161 2.181 -0.655", "H -1.270 3.642 -0.243", "H 0.267 -1.441 2.260", "H 1.718 -0.929 2.499", "H 0.540 1.745 0.676", "H 1.735 1.409 1.634", "H 3.895 -0.424 -0.505", "H 3.765 -0.021 0.991"], "saddle 1": ["C -1.180 -1.221 1.650", "C 0.039 -0.692 1.461", "Si 0.450 0.714 0.283", "C 0.973 2.302 1.127", "C 1.149 0.439 -1.436", "O -1.182 1.117 -0.193", "Si -2.372 2.109 0.322", "F 2.609 -0.079 0.822", "O 2.471 -2.466 0.007", "O -1.872 -1.077 -1.762", "O 0.057 -3.148 -1.281", "H -1.357 -2.026 2.373", "H -2.059 -0.883 1.091", "H 0.858 -1.098 2.064", "H 1.998 2.249 1.518", "H 0.916 3.140 0.410", "H 0.295 2.537 1.965", "H 1.170 -0.628 -1.700", "H 2.178 0.820 -1.503", "H 0.528 0.961 -2.181", "H -2.106 3.519 -0.072", "H -3.648 1.676 -0.302", "H -2.528 2.069 1.800", "H 3.178 -2.576 -0.644", "H 2.548 -1.504 0.325", "H -1.763 -0.803 -2.684", "H -1.680 -0.265 -1.237", "H -0.534 -2.374 -1.394", "H 0.863 -2.812 -0.827"], "intermediate 1": ["C -1.188 -1.063 1.972", "C -0.004 -0.931 1.353", "Si 0.576 0.578 0.365", "C 0.845 2.191 1.306", "C 1.130 0.508 -1.441", "O -1.142 0.986 -0.131", "Si -2.143 2.258 -0.109", "F 2.340 -0.009 0.848", "O 2.714 -2.285 -0.437", "O -1.930 -1.242 -1.464", "O 0.179 -3.156 -1.413", "H -1.975 -0.306 1.882", "H -1.426 -1.932 2.598", "H 0.721 -1.740 1.512", "H 1.830 2.248 1.792", "H 0.754 3.052 0.621", "H 0.072 2.315 2.083", "H 0.827 -0.446 -1.900", "H 2.220 0.604 -1.557", "H 0.641 1.311 -2.016", "H -1.570 3.455 -0.789", "H -3.402 1.900 -0.819", "H -2.511 2.677 1.273", "H 3.015 -2.943 0.207", "H 2.622 -1.443 0.079", "H -2.050 -0.967 -2.384", "H -1.674 -0.411 -0.983", "H -0.482 -2.430 -1.390", "H 1.012 -2.778 -1.055"], "saddle 2": ["C -2.772 1.038 -1.581", "C -1.794 1.207 -0.677", "Si 0.035 1.149 -1.071", "C 1.244 1.771 0.212", "C 0.654 -0.020 -2.395", "O -0.158 -0.739 0.276", "Si -1.225 -1.924 -0.004", "F 0.051 2.569 -2.048", "O 2.150 -0.756 3.302", "O -0.395 0.288 2.716", "O 2.290 -1.662 0.642", "H -2.555 0.860 -2.641", "H -3.834 1.057 -1.308", "H -2.086 1.368 0.369", "H 0.739 2.484 0.884", "H 1.687 0.979 0.827", "H 2.056 2.318 -0.295", "H -0.188 -0.376 -3.012", "H 1.164 -0.901 -1.982", "H 1.351 0.511 -3.064", "H -0.685 -3.243 0.453", "H -2.514 -1.730 0.727", "H -1.574 -2.096 -1.444", "H 1.253 -0.361 3.221", "H 2.315 -1.101 2.396", "H -0.347 -0.089 1.785", "H -1.120 -0.188 3.146", "H 2.887 -1.116 0.110", "H 1.370 -1.296 0.457"], "the products' complex": ["C -2.033 -1.219 0.538", "C -1.329 -0.816 -0.532", "Si 0.080 -1.772 -1.265", "C -0.108 -2.007 -3.093", "C 0.459 -3.329 -0.337", "O 0.223 2.270 1.331", "Si -1.302 2.331 1.845", "F 1.418 -0.795 -1.087", "O 1.914 4.204 1.947", "O 0.872 2.132 -1.239", "O 1.768 0.149 1.722", "H -1.801 -2.150 1.069", "H -2.873 -0.638 0.934", "H -1.619 0.128 -1.013", "H -0.278 -1.043 -3.599", "H -0.970 -2.661 -3.303", "H 0.792 -2.475 -3.525", "H 1.363 -3.807 -0.747", "H -0.377 -4.042 -0.429", "H 0.624 -3.129 0.734", "H -1.642 1.235 2.805", "H -2.302 2.236 0.736", "H -1.609 3.612 2.562", "H 2.706 4.011 1.425", "H 1.271 3.468 1.713", "H 0.596 2.192 -0.278", "H 1.152 1.210 -1.344", "H 1.837 -0.236 0.835", "H 1.168 0.941 1.595"]}, "run_times": ["search by a learned potential (OrbMol-v2) plus a model of solvation (29 atoms): 800 s on 32 vCPUs (AMD EPYC).", "convergence of saddles, with the descents to their ends, by B3LYP-D4 in C-PCM water, in PySCF, 2 runs (29 atoms): 749 to 935 s each on 8 vCPUs (AMD EPYC).", "relaxation of the lowest candidates by B3LYP-D4 in C-PCM water, in PySCF, 4 runs (29 atoms): 48 to 571 s each on 8 vCPUs (AMD EPYC).", "vibrations by B3LYP-D4 in C-PCM water, in PySCF, 6 runs (19 to 29 atoms): 203 to 1,197 s each on 16 vCPUs (AMD EPYC, Intel Xeon).", "search by a learned potential (OrbMol-v2) plus a model of solvation, 3 runs (10 to 19 atoms): 26 to 192 s each on 16 vCPUs (AMD EPYC, Intel Xeon).", "relaxation of the lowest candidates by B3LYP-D4 in C-PCM water, in PySCF, 5 runs (2 to 19 atoms): 12 to 236 s each on 4 vCPUs (AMD EPYC, Intel Xeon).", "vibrations by B3LYP-D4 in C-PCM water, in PySCF, 4 runs (2 to 15 atoms): 7 to 281 s each on 4 vCPUs (AMD EPYC, Intel Xeon).", "search by a learned potential (OrbMol-v2) plus a model of solvation, 2 runs (2 to 6 atoms): 11 to 18 s each on 4 vCPUs (AMD EPYC).", "def2-TZVPD single points in PySCF, in four functionals in SMD water, and in ωB97M-V also in C-PCM and a vacuum, 10 runs (2 to 29 atoms): 11 to 1,038 s each on 4 vCPUs (AMD EPYC, Intel Xeon)."]}